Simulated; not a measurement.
{"formula": "Ca4Y3ScTe8", "space_group": "R-3m", "property": "electric field gradients and quadrupole couplings", "method": {"name": "r²SCAN+rVV10", "program": "dft", "known_error": "In our tests on 74 crystals, none a known magnet or with a U, 83 quadrupole couplings lay typically 10% from the measured ones, but small ones can be far off, and in four salts with nearly degenerate d orbitals Fe's Mössbauer splittings were mostly 1.6 to 3 times too large."}, "notes": ["The gradients are for atoms at rest. Vzz is the tensor's principal value of largest size. A coupling is the size of eQVzz/h, for the isotope's tabulated quadrupole moment Q (Stone, IAEA, INDC(NDS)-0833, 2021). A site's number counts its element's sites in the structure's order.", "Spin–orbit coupling is left out, which can move the gradients at and beside Te. In our tests it moved some heavy elements' by next to nothing, and Bi's in Bi₂Se₃ by over half.", "The gradients are those of the magnetic state, whose order, uneven filling of the orbitals or slight distortion can give a site a gradient or an asymmetry that the structure's symmetry forbids. Where it makes a site's atoms differ, the largest is given. An NQR line leaves out the hyperfine field of that order, which would split it."], "caution": "Some of these results are doubtful; see the notes after them.", "structure": {"cell": {"a": 8.696, "c": 21.72}, "sites": [["Ca", "3a", 0, 0, 0], ["Ca", "9e", 0.5, 0, 0], ["Y", "9d", 0.5, 0, 0.5], ["Sc", "3b", 0, 0, 0.5], ["Te", "6c", 0, 0, 0.2489], ["Te", "18h", 0.1634, 0.8366, 0.5806]], "relaxed_in": "r²SCAN+rVV10", "starting_structure": "a calculated one from the Alexandria database"}, "values": {"sites": {"Ca1": {"Vzz_1e21_V_per_m2": -0.03}, "Ca2": {"Vzz_1e21_V_per_m2": -0.07, "asymmetry": 0.16, "isotope": "43Ca", "quadrupole_coupling_size_MHz": 0.071, "highest_NQR_line_MHz": 0.015}, "Y": {"Vzz_1e21_V_per_m2": -0.48, "asymmetry": 0.41}, "Sc": {"Vzz_1e21_V_per_m2": -0.39, "asymmetry": 0.0, "Vzz_axis": "along c", "isotope": "45Sc", "quadrupole_coupling_size_MHz": 2.05, "highest_NQR_line_MHz": 0.44}, "Te1": {"Vzz_1e21_V_per_m2": 0.33, "asymmetry": 0.0}, "Te2": {"Vzz_1e21_V_per_m2": 3.16, "asymmetry": 0.11}}}, "ground_state": {"method": "r²SCAN+rVV10", "program": "dft", "energy_above_hull_meV_per_atom": 41, "magnetic_order": "ferromagnetic", "kind_of_order_is_decided_in_this_method": false}, "notes_on_the_results": {"notes": ["At Sc, a coarser mesh of k-points changes the gradient by 6%.", "At Ca1, Ca2, Y, Te1 and Te2, a coarser mesh of k-points may change the gradient by up to a quarter, or by 0.04 × 10²¹ V/m² where it is small.", "At Ca1 the asymmetry comes out as 0.00, and 43Ca's coupling and highest NQR line as 0.034 and 0.007 MHz. Only Vzz is given as a value, and it shows only that the gradient is near zero, since in a metal so small a one may be mostly the k-mesh's noise.", "The remaining notes are on the crystal's structure and ground state.", "The magnetic order is undecided, since the lowest states are too close to rank with confidence. DFT often gives a metal weak moments that the real one lacks, so this one's may not be real."]}, "run_times": {"this_property": ["r²SCAN+rVV10 single point with electric field gradients, 2 runs (16 atoms, spin-polarised): 84 s (6×6×6 k-mesh) and 2.8 min (432 k-points) on 16 vCPUs (Intel Xeon)."]}}